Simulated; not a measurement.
{"formula": "NH4VBr3", "space_group": "P6_3", "property": "relaxed structure and formation energy", "method": {"name": "r²SCAN+U+rVV10 (U = 1 eV on V)", "program": "dft", "known_error": "On molecular and organic crystals with hydrogen in our tests, none with a Hubbard U, it put 14 formation energies 0.1 eV per atom below their measured enthalpies, and made volumes 5% too small, on average. Its competing phases and elements may have used any of our builds. Put on one zero, their energies agreed within 0.13 meV per atom in nine of ten, but about one magnetic run in fifty ended in another state."}, "notes": ["The hull is built from a list of measured and predicted phases of these elements, in the same method. Most of those were relaxed by a learned potential and then loosely by DFT, which in a few left the potential's cell as it was.", "The energies of the metals with a U, and of O₂, F₂ and Cl₂, each have a shift that is fitted to measured formation enthalpies.", "The formation energy leaves out zero-point energy, which matters with so much hydrogen, and in our tests those of compounds rich in N–H bonds lay 0.06 to 0.19 eV per atom below their measured enthalpies.", "A label such as H1 counts that element's sites, in the structure's order.", "Our list of phases has no other structure of this formula, so none was compared.", "Its gap is called direct or indirect in the zone of the magnetic cell, which is twice as large as the crystal's primitive cell and folds its bands.", "In our tests on five chlorides and bromides, the gap in r²SCAN with a U was up to 1.5 eV too narrow.", "r²SCAN+U+rVV10 can choose the wrong magnetic order, or give one to a crystal that really has none."], "values": {"formation_energy_eV_per_atom": -0.799, "energy_above_hull_meV_per_atom": 3, "band_gap_eV": 3.17, "gap_is_direct": false, "least_direct_gap_eV": 3.18, "density_g_per_cm3": 3.44, "volume_Å3_per_atom": 16.55, "magnetic_order": "antiferromagnetic", "kind_of_order_is_decided_in_this_method": true, "net_moment_μB_per_formula_unit": 0.0, "dimensions_of_bonding": 1, "is_polar": true, "nearest_neighbours_Å": {"N–H": 1.02, "H–Br": 2.43, "V–Br": 2.64}, "neighbours": {"N": "4 H (1 at 1.02 and 3 at 1.03 Å)", "H1": "1 N at 1.02 Å, facing 3 Br at 2.86 Å (N–H···Br 130°)", "H2": "1 N at 1.03 Å, facing 1 Br at 2.43 Å (N–H···Br 161°)", "V": "6 Br at 2.64 Å and 2 V at 3.15 Å [VBr₆ octahedron]", "Br": "1 H at 2.43 Å (bonded to another atom) and 2 V at 2.64 Å (V–Br–V 73°)"}, "lowest_mixture_of_other_formulas": [{"formula": "NH4Br", "space_group": "P-43m", "share_of_atoms": 0.667, "formation_energy_eV_per_atom": -0.6, "structure_is_from": "the Materials Project"}, {"formula": "VBr2", "space_group": "P-3m1", "share_of_atoms": 0.333, "formation_energy_eV_per_atom": -1.209, "structure_is_from": "the Materials Project"}], "energy_above_that_mixture_meV_per_atom": 3}, "structure": {"cell": {"a": 7.387, "c": 6.303}, "sites": [["N", "2b", "1/3", "2/3", 0], ["H", "2b", "1/3", "2/3", 0.1625], ["H", "6c", 0.2004, 0.5343, 0.949], ["V", "2a", 0, 0, 0.205], ["Br", "6c", 0.1254, 0.7974, 0.4545]], "relaxed_in": "r²SCAN+U+rVV10 (U = 1 eV on V)", "before_relaxation": {"source": "a calculated one from the Open Quantum Materials Database", "space_group": "P6_3", "cell": {"a": 7.447, "c": 6.129}, "sites": [["N", "2b", "1/3", "2/3", 0], ["H", "2b", "1/3", "2/3", 0.1687], ["H", "6c", 0.2007, 0.5335, 0.9468], ["V", "2a", 0, 0, 0.2266], ["Br", "6c", 0.1221, 0.797, 0.4748]]}}, "notes_on_the_results": {"notes": ["DFT reaches this structure both by itself and after a learned potential has taken the relaxation's first steps. No distortion of lower symmetry was looked for, except any that an order of spins or orbitals brings, so the crystal may be unstable against one.", "Through its 6 Br, V shares faces with 2 V. That count leaves out N.", "The strongest bonds, judged by their lengths, form chains and separate NH₄ groups, and the shortest contact between those is H–Br at 2.43 Å. Between atoms other than H it is N–Br at 3.42 Å.", "The formation energy is relative to N₂ molecules, H₂ molecules, V's fitted energy and solid Br₂.", "Occupations of the d shells' natural orbitals, out of 1 for each spin, with U = 1 eV on V: V, majority 0.99 × 2, 0.97, 0.17 × 2 and minority 0.13 × 2, 0.06, 0.03 × 2."]}, "run_times": {"relaxation_and_ground_state": ["The learned potential PET-OMat, first guess at the structure, which DFT may not use (18 atoms): 10 s on 4 vCPUs (AMD EPYC).", "r²SCAN+U+rVV10 single point, 5 runs (18 atoms, spin-polarised): from 21 s (36 k-points, light settings) to 38 s (36 k-points) on 4 vCPUs (Intel Xeon), summing to 2.4 min.", "r²SCAN+U+rVV10 single point, 4 runs (36 atoms, spin-polarised, light settings): from 11 s (18 k-points) to 38 s (32 k-points) on 16 vCPUs (Intel Xeon), summing to 95 s.", "r²SCAN+U+rVV10 relaxation, 5 runs (spin-polarised): from 10 s (18 atoms, 150 k-points, 2 steps) to 26 s (36 atoms, 80 k-points, 2 steps) on 16 vCPUs, summing to 1.7 min.", "r²SCAN+U+rVV10 single point (18 atoms, 36 k-points, light settings): 37 s on 4 vCPUs (Intel Xeon).", "r²SCAN+U+rVV10 single point with band energies, 2 runs (36 atoms, 80 k-points, spin-polarised): 70 s (bands at 35 k-points) and 2.0 min (bands at 58 k-points) on 16 vCPUs (Intel Xeon).", "Together these used 1.9 vCPU-hours."]}}